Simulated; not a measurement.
{"formula": "Rb2PuO2Cl4", "space_group": "C2/m", "property": "relaxed structure and formation energy", "method": {"name": "r²SCAN+rVV10", "program": "dft", "known_error": "On compounds of Pa to Cm in our tests, with or without rVV10, it missed over 50 measured formation enthalpies by 0.07 to 0.08 eV per atom and 147 volumes by 2.2% on average."}, "notes": ["A learned potential took the relaxation's first steps, and DFT finished it. No distortion of lower symmetry was looked for, except any that an order of spins or orbitals brings, so the crystal may be unstable against one.", "The values with spin–orbit coupling rest on a further run, with no atom moved and the spins started along c. All the others leave it out. With Pa to Cm we haven't tested the coupling's effect on the formation energy, which can differ much between functionals.", "The hull is built from a list of measured and predicted phases of these elements, in the same method. Most of those were relaxed by a learned potential and then loosely by DFT, which in a few left the potential's cell as it was.", "In our tests the cohesive energies of Th to Cm missed by up to 1 eV per atom.", "The density takes Pu's mass number as 244.", "Our list of phases has no other structure of this formula, so none was compared.", "A partly filled 5f shell has several states in r²SCAN, and a calculation can end in one that is up to 0.1 eV per atom above the lowest, with another gap and another ranking of the magnetic orders.", "The moments on plutonium are the spins alone, without the orbital moment, which opposes the spin and is usually as large or larger. The real moments on plutonium, and their order, may be quite different, or they may vanish.", "Plutonium has no stable isotope, so this crystal is radioactive.", "Its gap is called direct or indirect in the zone of the magnetic cell, which is twice as large as the crystal's primitive cell and folds its bands. r²SCAN puts the filled 5f levels of plutonium too high and the empty ones too low, so the real gap may be much wider than r²SCAN's, as it was by 1.5 to 2 eV in our tests of three dioxides.", "r²SCAN+rVV10 can choose the wrong magnetic order, or give one to a crystal that really has none."], "structure": {"cell": {"a": 11.221, "b": 7.511, "c": 5.533, "beta": 98.17}, "sites": [["Rb", "4i", 0.3407, 0, 0.695], ["Pu", "2a", 0, 0, 0], ["O", "4i", 0.1174, 0, 0.2428], ["Cl", "8j", 0.1079, 0.2582, 0.7826]], "relaxed_in": "r²SCAN+rVV10", "before_relaxation": {"source": "a measured one from the Crystallography Open Database", "space_group": "C2/m", "cell": {"a": 11.383, "b": 7.534, "c": 5.503, "beta": 94.96}, "sites": [["Rb", "4i", 0.3453, 0, 0.7092], ["Pu", "2a", 0, 0, 0], ["O", "4i", 0.1156, 0, 0.2323], ["Cl", "8j", 0.1106, 0.2559, 0.7758]]}}, "values": {"formation_energy_eV_per_atom": -2.347, "energy_above_hull_meV_per_atom": 0, "cohesive_energy_eV_per_atom": 4.16, "band_gap_eV": 1.28, "gap_is_direct": false, "least_direct_gap_eV": 1.35, "density_g_per_cm3": 4.24, "volume_Å3_per_atom": 25.64, "magnetic_order": "antiferromagnetic", "kind_of_order_is_decided_in_this_method": true, "net_moment_μB_per_formula_unit": 0.0, "formation_energy_with_spin_orbit_eV_per_atom": -2.378, "band_gap_with_spin_orbit_eV": 1.27, "dimensions_of_bonding": 3, "is_polar": false, "nearest_neighbours_Å": {"Pu–O": 1.74, "Pu–Cl": 2.66, "Rb–O": 3.28}, "neighbours": {"Rb": "3 O (1 at 3.28 and 2 at 3.79 Å) and 8 Cl at 3.32 to 3.48 Å [1 more O at 4.20 Å]", "Pu": "2 O at 1.74 Å (180° apart) and 4 Cl at 2.66 Å [PuO₂Cl₄ octahedron, uneven bonds, angles 86 to 94°]", "O": "1 Pu at 1.74 Å and 3 Rb (1 at 3.28 and 2 at 3.79 Å)", "Cl": "1 Pu at 2.66 Å and 4 Rb at 3.32 to 3.48 Å"}, "lowest_mixture_of_other_formulas": [{"formula": "RbCl3", "space_group": "Pnma", "share_of_atoms": 0.444, "formation_energy_eV_per_atom": -1.3, "structure_is_by_analogy": true}, {"formula": "PuO2", "space_group": "Fm-3m", "share_of_atoms": 0.333, "formation_energy_eV_per_atom": -3.627, "structure_is_from": "the Materials Project"}, {"formula": "RbCl", "space_group": "Pm-3m", "share_of_atoms": 0.222, "formation_energy_eV_per_atom": -2.282, "structure_is_from": "the Materials Project"}], "energy_above_that_mixture_meV_per_atom": -53}, "measured": ["Measured at 100 K: a = 11.383 Å, b = 7.534 Å, c = 5.503 Å and β = 94.96° (Schnaars and Wilson, Inorganic Chemistry, 2013; COD 4337000). The relaxed volume is 1.8% smaller. In the measured cell, the relaxed fractional coordinates put every atom within 0.09 Å of its measured place.", "Measured: volume 26.12 Å³/atom (100 K, diffraction)."], "notes_on_the_results": {"notes": ["The formation energy is relative to bcc Rb, distorted δ-Pu (not its usual form, antiferromagnetic in r²SCAN+rVV10, unlike the real metal), O₂ molecules and Cl₂ molecules.", "The RbCl in the mixture lies 5 meV per atom below its usual form, which is in space group Fm-3m (COD 9009736).", "The relaxed crystal is itself among the listed phases, one from the Materials Project, and the Materials Project or the COD lists a sample in its space group."]}, "run_times": {"relaxation_and_ground_state": ["r²SCAN+rVV10 single point, 7 runs: from 11 s (9 atoms, 48 k-points, light settings) to 59 s (18 atoms, 18 k-points, spin-polarised) on 4 vCPUs, summing to 3.1 min.", "r²SCAN+rVV10 single point, 19 runs (spin-polarised): from 10 s (18 atoms, 25 k-points, light settings) to 1.7 min (18 atoms, 96 k-points) on 16 vCPUs (AMD EPYC), summing to 12 min.", "r²SCAN+rVV10 relaxation, 6 runs (spin-polarised): from 32 s (9 atoms, 48 k-points, 2 steps) to 3.1 min (18 atoms, 96 k-points, 7 steps) on 16 vCPUs (AMD EPYC), summing to 9.2 min.", "r²SCAN+rVV10 single point with band energies, 2 runs (18 atoms, 96 k-points, spin-polarised): 62 s (bands at 27 k-points) and 88 s (bands at 64 k-points) on 16 vCPUs (AMD EPYC).", "r²SCAN+rVV10+SOC single point with band energies (18 atoms, 18 k-points, bands at 12 k-points): 99 s on 16 vCPUs (AMD EPYC).", "Together these used 7.0 vCPU-hours."]}}